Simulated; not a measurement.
{"formula": "GeSi7O16", "space_group": "P3_121", "property": "core-level binding energy in X-ray photoemission", "of": {"line": "Si 2p3/2"}, "method": {"name": "HSE06 without the valence electrons' spin–orbit coupling, with a core electron taken out of one atom in a supercell of 72 atoms, and the valence electrons relaxed (ΔSCF)", "program": "dft", "known_error": "In our tests without moments, this calculation in HSE06 missed 25 measured lines of B to Ti by 0.45 eV on average, mostly on the low side."}, "notes": ["The hole leaves the supercell charged. The DFT code adds 0.86 eV for its periodic images, with the electrons' permittivity of 2.4 to 2.5 that it gives in r²SCAN.", "Counted from the valence band's top, an energy tells as much of that top as of the atom's charge, and a spectrum that is counted from the Fermi level would lie higher.", "The sites of Si are numbered as the structure lists them, and a value without a site is the mean over its atoms.", "The energies are the calculation's own, with no measured line to set their scale. In the supercell, the DFT code's search for a lower state of the electrons was off. Satellites, vibrations and surfaces are left out.", "The remaining notes are on the crystal's structure and ground state.", "The gap in r²SCAN is typically 20 to 30% too narrow, by our tests."], "values": {"binding_energy_from_the_valence_band_top_eV": 98.76, "binding_energy_from_the_valence_band_top_by_site_eV": {"Si1": 98.78, "Si2": 98.85, "Si3": 98.68, "Si4": 98.82, "Si5": 98.69}, "counted_from": "the valence band's top"}, "structure": {"cell": {"a": 9.863, "c": 10.869}, "sites": [["Ge", "3a", 0.2342, 0, "1/3"], ["Si", "3a", 0.7353, 0, "1/3"], ["Si", "3b", 0.236, 0, "5/6"], ["Si", "3b", 0.7286, 0, "5/6"], ["Si", "6c", 0.2319, 0.5015, 0.3364], ["Si", "6c", 0.2345, 0.501, 0.8372], ["O", "6c", 0.0569, 0.8515, 0.28], ["O", "6c", 0.0657, 0.3689, 0.7857], ["O", "6c", 0.0721, 0.3667, 0.2747], ["O", "6c", 0.0735, 0.8663, 0.7739], ["O", "6c", 0.1336, 0.7057, 0.6092], ["O", "6c", 0.1417, 0.7081, 0.1136], ["O", "6c", 0.2057, 0.6379, 0.3937], ["O", "6c", 0.2106, 0.6373, 0.8961]], "relaxed_in": "r²SCAN", "starting_structure": "an ordered model of a disordered alloy, made by putting other elements into a structure from the Materials Project or the Crystallography Open Database and relaxing it with the learned potential PET-OMat"}, "ground_state": {"method": "r²SCAN", "program": "dft", "energy_above_hull_meV_per_atom": 13, "magnetic_order": "none"}, "notes_on_the_results": {"notes": ["The same calculation in plain r²SCAN gives a mean of 101.35 eV. Part of that difference is the core's own, and alike in all of the element's crystals."]}, "run_times": {"this_property": ["HSE06 single point (72 atoms, 9 k-points): 80 s on 16 vCPUs (AMD EPYC).", "r²SCAN DFPT permittivity and Born charges with their ground state (72 atoms, 18 k-points, further k-points of its own for the field's response): 1.7 min on 16 vCPUs (AMD EPYC).", "pydefect, image-charge correction: 2 s on 4 vCPUs (Intel Xeon).", "HSE06 ΔSCF core-level binding energy from a ground state and a spin-polarised core-hole run, 5 runs (72 atoms, 9 k-points): 11 to 22 min each on 32 vCPUs (AMD EPYC), summing to 82 min.", "r²SCAN single point (72 atoms, 9 k-points): 30 s on 4 vCPUs (AMD EPYC).", "r²SCAN ΔSCF core-level binding energy from a ground state and a spin-polarised core-hole run, 5 runs (72 atoms, 9 k-points): 70 to 98 s each on 16 vCPUs (AMD EPYC), summing to 6.9 min.", "Together these used 47 vCPU-hours."]}}